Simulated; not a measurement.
{"formula": "TiCuAl", "space_group": "Cmcm", "property": "a calculation that gave no result", "of": {"calculation": "magnetocrystalline anisotropy", "settings": {"functional": "r2SCAN", "self-consistent": false}}, "method": {"name": "magnetocrystalline anisotropy, for the crystal as relaxed in r²SCAN", "program": "dft"}, "caution": "The crystal's structure or ground state is in some doubt; see the notes after the results.", "structure": {"cell": {"a": 4.073, "b": 10.362, "c": 4.071}, "sites": [["Ti", "4c", 0, 0.0944, 0.25], ["Cu", "4c", 0, 0.7542, 0.25], ["Al", "4c", 0, 0.404, 0.25]], "relaxed_in": "r²SCAN", "starting_structure": "a calculated one from the Alexandria database"}, "ground_state": {"method": "r²SCAN", "program": "dft", "energy_above_hull_meV_per_atom": 48, "magnetic_order": "ferromagnetic", "kind_of_order_is_decided_in_this_method": false}, "notes_on_the_results": {"notes": ["The anisotropy is not settled, since the spins' response to spin–orbit coupling could not be solved.", "The remaining notes are on the crystal's structure and ground state.", "The crystal lies 48 meV per atom above another structure of this formula, one from our own calculations in space group Cmcm too but with its atoms arranged differently.", "The magnetic order is undecided, since the lowest states are too close to rank with confidence. DFT often gives a metal weak moments that the real one lacks, so this one's may not be real."]}, "run_times": {"this_calculation": ["r²SCAN single point with force-theorem magnetic anisotropy, stopped by an error (6 atoms, 540 k-points, spin-polarised): 16 s on 16 vCPUs (AMD EPYC)."]}}